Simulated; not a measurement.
{"formula": "Y2Ir2O7", "space_group": "Fd-3m", "property": "a calculation that gave no result", "of": {"calculation": "magnetocrystalline anisotropy", "settings": {"functional": "r2SCAN", "self-consistent": false}}, "method": {"name": "magnetocrystalline anisotropy, for the crystal as relaxed in r²SCAN", "program": "dft"}, "notes": ["The remaining notes are on the crystal's structure and ground state.", "Without a U, r²SCAN can turn an insulating oxide or halide with moments into a metal.", "The magnetic orders were compared without spin–orbit coupling, which is strong on Ir, and can change which is lowest.", "r²SCAN can give a metal moments that are too large, or that the real one lacks, and can choose the wrong order."], "caution": "The crystal's structure or ground state is in some doubt; see the notes after the results.", "structure": {"origin_choice": 2, "cell": {"a": 10.164}, "sites": [["Y", "16c", 0, 0, 0], ["Ir", "16d", 0.5, 0.5, 0.5], ["O", "8a", 0.125, 0.125, 0.125], ["O", "48f", 0.4128, 0.125, 0.125]], "relaxed_in": "r²SCAN", "starting_structure": "a calculated one from the Materials Project"}, "ground_state": {"method": "r²SCAN", "program": "dft", "energy_above_hull_meV_per_atom": 0, "magnetic_order": "ferromagnetic"}, "notes_on_the_results": {"notes": ["No orbital moments are given, since the spins' response to spin–orbit coupling could not be solved. By its cubic symmetry the crystal has no anisotropy of second order.", "The remaining notes are on the crystal's structure and ground state.", "The Ir ions lie on a symmetry axis and, by a rough count from the net moment, may have their d level partly filled, and no run started from a Jahn–Teller distortion that alternates from ion to ion. So r²SCAN could have missed a gap that needs such a distortion, or an order of the orbitals or charges.", "Spin–orbit coupling takes the ground state's density of states at the Fermi level from 0.25 to 0.39 per eV per atom.", "Spin–orbit coupling takes the ground state's largest spin moment from 0.50 to 0.26 μB."]}, "run_times": {"this_calculation": ["r²SCAN single point with force-theorem magnetic anisotropy, stopped by an error (22 atoms, 6×6×6 k-mesh, spin-polarised): 54 s on 16 vCPUs (Intel Xeon)."]}}